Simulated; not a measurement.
{"fragment": "Ru(tmm)(CO)3", "formula": "RuC7H6O3", "covered_by": "CH3CH(CH2)CH3*, 5 in the cell, or 3.1 a nm²", "abbreviations": {"CH3CH(CH2)CH3": "isobutyl, C4H9", "tmm": "trimethylenemethane, C4H6"}, "face": "RuAl(100)", "about": "Part of a network of reactions for the thermal atomic layer deposition of RuAl on itself. The slab was cut from the crystal at rev-vdW-DF2's lattice (a = 2.993 Å), and is 8.8 Å thick, with its lowest 57% of atoms held and Al outermost. In rev-vdW-DF2 it had the lowest surface energy of 8 endings of 5 low-index faces that aren't polar, each in its smallest cell, at chemical potentials midway between those of the film's equilibria with its two neighbouring solids. In rev-vdW-DF2's tests of this slab with Cl, CO and an adatom, a finer k-mesh than the energies' moved an energy of adsorption by up to 0.02 eV (0.9%), a wider cell (where the site was the same) by 0.02 eV (0.9%), and more held layers by 0.02 eV (1.2%), where the percentages are of those energies' mean size.", "method": "Plane-wave PAW DFT in our DFT code. rev-vdW-DF2 made the structures and vibrations, from starts that learned potentials proposed, and r²SCAN+rVV10, optB88-vdW and RPBE are single points on those structures. optB88-vdW is close kin to rev-vdW-DF2, so their agreement shows little. RPBE has no dispersion, so it binds large fragments too weakly, to the slab and to each other. A star marks what is adsorbed. Energies are electronic, with no zero-point energy unless they say so. PET-MAD ran with D3 dispersion. The slab is Al72Ru54, with its lowest 72 atoms held, in a cell of 1.61 nm² by 30 Å, with a dipole correction. Its k-mesh is 2×2 shifted for structures and 3×3 for energies, which are extrapolated from a Gaussian smearing of 0.2 eV. Each energy had a search for lower electronic states. rev-vdW-DF2's also tested for a magnet, and the other methods have spin only where it found one. In a bond or a structure the slab's atoms are marked (s) and the layer's (l), and z is from the slab's highest atom under the layer alone. Atoms count as bonded within 1.22 times the sum of their covalent radii plus 0.1 Å, and hollows of different stacking aren't told apart. Wavenumbers are with the slab held still, so by the reduced mass the stretch of a bond to one of its atoms is too low, by up to about half where that atom is much the lighter. The layer is held still too, so the stretch of a heavy atom's bond to one of its light atoms can be several times too low. The layer's copies are spectators, and whatever the equation names is added to them. Every structure has that same count, which stay whole on the slab but are arranged anew, and its energy is taken against the layer alone, as its own search arranged it, which needn't be the lowest way. What is added can squeeze the spectators into the rest of a small cell, which can cost more than on a wide face at this coverage. Only a metal atom that is added, bare or in a complex, may bond to spectators, and not if one of its ligands is their like. Any other bond to one counts as another species, and so as another step. Whether such a layer would form, or last at a process's temperature, isn't tested here.", "the_layer_alone_in_rev-vdW-DF2": {"copies_by_their_bonds": {"C to 1 Al": 5}}, "known_errors": ["Against 9 binding energies of H, O and small molecules on Ru, Rh and Ir, derived from measurements, the mean absolute error was 0.33 eV (29% of the mean size) in rev-vdW-DF2, 0.49 (43%) in r²SCAN+rVV10, 0.33 (29%) in optB88-vdW and 0.29 (25%) in RPBE. In rev-vdW-DF2, all of them were too strong. RPBE's error is mostly that of NH₃ and two alkanes, which it binds too weakly or not at all. In rev-vdW-DF2, 7 differences between them of over 0.2 eV (0.61 on average) were 25% off, and 100% had the right sign. So rev-vdW-DF2 missed our pass mark (0.2 eV and 25%, with differences under 50% off and 85% right in sign). Trends between faces are barely tested. No measured case had a halogen, a precursor or a large ligand, or was on Mo or a compound.", "In all 26 whole reactions that were checked against tabulated enthalpies (of metal halides, carbonyls and RuO₄), all four methods put the way from the gaseous precursor to the film too far uphill, by a mean 1.6 to 1.9 eV a molecule (47% to 57% of the mean size). Their spread doesn't show this error, and how it's shared among the steps is unknown.", "That check is of clean faces. Among spectators only two values were checked, water's binding among O on Ru and CO's barrier to burning among O on Rh (with 0.44 of a layer, against the measured 0.5), and the mean absolute error was 0.18 eV (20% of the mean size) in rev-vdW-DF2, 0.33 (37%) in r²SCAN+rVV10, 0.18 (21%) in optB88-vdW and 0.27 (30%) in RPBE. These are too few for a pass.", "A lower arrangement may exist. A fragment that is no step's reactant has seldom had such a start.", "Of 161 random states and tops on covered faces, a search twice as long from another seed found one lower by over 0.1 eV for 29 (18%), by 1.12 eV at most, and only a higher one for 25. It found one for 1 of the 2 that had none.", "In 14 random cases with no spin in the narrower cells, VASP's r²SCAN+rVV10 gave the saddles' heights over their two ends within 0.008 eV of this program's on average (1.0% of their mean size), and 0.04 eV at worst."], "search": "The learned potential PET-MAD relaxed 56 starts, and then 72 changes to the lowest. The starts brought the free molecule down onto the layer or into a hole in it, or took its poses from the clean face, so a lower form may lie behind a barrier. Another learned potential relaxed the lowest again. DFT relaxed 5 of the proposed structures.", "reaction": "Ru(tmm)(CO)3(g) → Ru(tmm)(CO)3*", "its_energy_eV": {"covered": {"rev-vdW-DF2": -0.99, "r²SCAN+rVV10": -1.08, "optB88-vdW": -1.37, "RPBE": 1.55, "range": "2.92 eV, 234% of their mean size (0.38 eV without RPBE)", "signs": "differ, but only by RPBE's"}, "clean": {"rev-vdW-DF2": -1.53, "r²SCAN+rVV10": -1.53, "optB88-vdW": -1.71, "RPBE": -0.26}}, "rise_from_the_clean_face_eV": {"rev-vdW-DF2": 0.54, "r²SCAN+rVV10": 0.45, "optB88-vdW": 0.34, "RPBE": 1.8, "range": "1.46 eV, 187% of their mean size (0.20 eV without RPBE)", "signs": "agree"}, "in_rev-vdW-DF2": {"bonded": "C to 1 Al (×2); O to 1 Al", "bonded_on_the_clean_face": "Ru to 1 Al; C to 1 Al; O to 1 Al (×2)", "bonds_to_the_slab_Å": {"C6–Al(s)": [2.04], "C14–Al(s)": [2.2], "O15–Al(s)": [1.93]}, "own_bonds_Å": {"Ru1–C2": 2.25, "Ru1–C5": 2.37, "C2–C5": 1.42, "C5–C6": 1.48, "Ru1–C9": 2.25, "C5–C9": 1.42, "Ru1–C12": 1.88, "C12–O13": 1.16, "Ru1–C14": 1.91, "C14–O15": 1.26, "Ru1–C16": 1.88, "C16–O17": 1.16}, "bader_charge_e": -1.7, "bader_charges_e": {"Ru1": 0.73, "C2": -0.2, "C5": -0.03, "C6": -0.59, "C9": -0.18, "C12": 0.89, "O13": -1.13, "C14": 0.23, "O15": -1.31, "C16": 0.91, "O17": -1.12}, "work_function_eV": {"the_layer_alone": 3.88, "with_it": 4.29}, "to_the_nearest_spectators_Å": ["H7–H(l) 2.01", "H4–H(l) 2.04", "H7–H(l) 2.19"], "structure_Å": "Ru1 0.00 0.00 3.23; C2 0.81 -2.09 3.02; H3 0.61 -2.75 2.17; H4 0.41 -2.47 3.97; C5 1.98 -1.29 3.04; C6 2.99 -1.34 1.96; H7 3.50 -2.31 2.11; H8 3.77 -0.57 2.16; C9 2.05 -0.35 4.11; H10 1.66 -0.65 5.09; H11 2.86 0.38 4.13; C12 -1.76 -0.64 3.37; O13 -2.81 -1.08 3.63; C14 -0.29 1.19 1.77; O15 -1.05 2.18 1.63; C16 -0.32 1.32 4.53; O17 -0.54 2.06 5.39; Al(s) 2.77 -1.44 -0.06; Al(s) 0.64 0.63 -0.14; Al(s) -1.41 2.73 -0.19; H(l) 5.40 -2.36 2.76; H(l) -1.03 -3.89 4.19; H(l) 4.60 -4.21 2.12"}, "run_times": ["a search for a fragment's layers with the learned potential PET-MAD (269 atoms): 10,760 s on 16 vCPUs (AMD EPYC).", "anneals by molecular dynamics, and relaxations with a learned potential, and not DFT (191 atoms): 39 s on one shared H100.", "relaxations with a learned potential, and not DFT, 2 runs (191 to 208 atoms): 1 to 2 s each on one shared H100.", "rev-vdW-DF2 relaxation of a slab in our DFT code, 9 runs (191 to 208 atoms): 204 to 1,205 s each on 16 vCPUs (AMD EPYC, Intel Xeon).", "rev-vdW-DF2 single point on a slab in our DFT code, with a search for lower electronic states, 4 runs (191 atoms): 59 to 381 s each on 16 vCPUs (AMD EPYC, Intel Xeon).", "a search for a fragment's poses with the learned potential PET-MAD (143 atoms): 1,227 s on 16 vCPUs (AMD EPYC).", "a search for a fragment's poses among spectators with the learned potential PET-MAD (208 atoms): 6,005 s on 16 vCPUs (Intel Xeon).", "r²SCAN+rVV10 single point on a slab in our DFT code, with a search for lower electronic states, 2 runs (191 atoms): 309 to 391 s each on 16 vCPUs (AMD EPYC).", "optB88-vdW single point on a slab in our DFT code, with a search for lower electronic states, 2 runs (191 atoms): 104 to 111 s each on 16 vCPUs (AMD EPYC).", "RPBE single point on a slab in our DFT code, with a search for lower electronic states, 2 runs (191 atoms): 91 to 139 s each on 16 vCPUs (AMD EPYC, Intel Xeon).", "rev-vdW-DF2 single point on a slab in our DFT code, with a search for lower electronic states, 3 runs (208 atoms): 157 to 358 s each on 32 vCPUs (AMD EPYC).", "rev-vdW-DF2 force constants of an adsorbate by finite differences in our DFT code, 3 runs (208 atoms): 1,074 to 1,154 s each on 16 vCPUs (AMD EPYC).", "r²SCAN+rVV10 single point on a slab in our DFT code, with a search for lower electronic states, 2 runs (208 atoms): 138 to 178 s each on 32 vCPUs (AMD EPYC).", "optB88-vdW single point on a slab in our DFT code, with a search for lower electronic states, 2 runs (208 atoms): 51 to 96 s each on 32 vCPUs (AMD EPYC).", "RPBE single point on a slab in our DFT code, with a search for lower electronic states, 2 runs (208 atoms): 48 to 74 s each on 32 vCPUs (AMD EPYC, Intel Xeon).", "rev-vdW-DF2 relaxation with a molecule's height held in our DFT code, with the learned potential PET-MAD choosing the steps, 2 runs (208 atoms): 1,277 to 1,317 s each on 16 vCPUs (AMD EPYC, Intel Xeon)."]}